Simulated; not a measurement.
{"formula": "CsTlRuF6", "space_group": "Imm2", "property": "Bader charges", "method": {"name": "r²SCAN, with Bader's analysis of the density", "program": "our DFT code", "known_error": "In our tests on over 100 crystals, our DFT code's and VASP's mean charges of an element differed by 0.01 e in the median, and by about 0.3 e at most, in perchlorates, where our DFT code's match a calculation with all the electrons."}, "notes": ["A Bader charge is not an oxidation state: in a salt it's usually smaller, and in an alloy it also counts how the atoms share the space.", "Our own script averages the atoms' charges, and gives any maximum of the density on a bond between two like atoms of a non-metal or metalloid to those atoms.", "The values leave out spin–orbit coupling.", "The remaining notes are on the crystal's structure and ground state.", "The magnetic orders were compared without spin–orbit coupling, which is strong on Ru, and can change which is lowest.", "r²SCAN can choose the wrong magnetic order, or give one to a crystal that really has none."], "caution": "The crystal's structure or ground state is in some doubt; see the notes after the results.", "values": {"mean_charges_e": {"Cs": 0.95, "Tl": 0.88, "Ru": 2.19, "F": -0.67}, "mean_basin_volumes_Å3": {"Cs": 37.4, "Tl": 32.0, "Ru": 10.6, "F": 16.3}}, "structure": {"cell": {"a": 6.078, "b": 11.261, "c": 11.142}, "sites": [["Cs", "2a", 0, 0, 0], ["Cs", "2b", 0, 0.5, 0.1197], ["Tl", "4d", 0, 0.1712, 0.3501], ["Ru", "4d", 0, 0.2386, 0.7274], ["F", "4d", 0, 0.128, 0.6006], ["F", "4d", 0, 0.3451, 0.8589], ["F", "8e", 0.2335, 0.3283, 0.651], ["F", "8e", 0.236, 0.1486, 0.8062]], "relaxed_in": "r²SCAN", "starting_structure": "a calculated one from the Alexandria database"}, "ground_state": {"method": "r²SCAN", "program": "our DFT code", "energy_above_hull_meV_per_atom": 36, "magnetic_order": "antiferromagnetic", "kind_of_order_is_decided_in_this_method": false}, "notes_on_the_results": {"notes": ["The basins leave out 7% of the cell, where the density is under 0.001 electrons per bohr³.", "The remaining notes are on the crystal's structure and ground state.", "The crystal's relaxation began in space group P312 with 9 atoms in the primitive cell, and didn't keep that symmetry.", "The magnetic order is undecided, since the lowest states are too close to rank with confidence.", "The pattern of the opposed spins is in doubt, since the order that was lowest in rougher runs seems to lack a change of structure by which the ground state gained.", "Without a U, the gap in r²SCAN of a compound with moments on an open d shell can be several times too narrow."]}, "run_times": {"this_property": ["Our DFT code, r²SCAN single point with Bader charges (36 atoms, 96 k-points, spin-polarised): 2.2 min on 16 vCPUs (AMD EPYC)."]}}